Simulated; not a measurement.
{"formula": "NaLi3Rh2O6", "space_group": "C2/m", "property": "plasma frequency and Fermi velocity", "method": {"name": "r²SCAN", "program": "The DFT code and BoltzTraP2 26.3.1", "known_error": "In our tests on 28 metals, its plasma frequencies missed the measured ones by 13% in the median and were mostly too high, most of all in the magnets Fe and FeSn, at 1.7 and 2.6 times the measured."}, "notes": ["BoltzTraP2 interpolated the bands from 1459 irreducible k-points. The sums over the Fermi surface are at 300 K, without spin–orbit coupling. The plasma frequency is Drude's, unscreened. All electrons are taken to have one mean free path λ, which isn't calculated. Correlations that make electrons heavier are left out.", "These are the figures of the magnetic order that is given, and can change much with that order.", "The remaining notes are on the crystal's structure and ground state.", "Without a U, r²SCAN can turn an insulating oxide or halide with moments into a metal.", "r²SCAN can give a metal moments that are too large, or that the real one lacks, and can choose the wrong order."], "caution": "Some of these results are doubtful; see the notes after them.", "values": {"plasma_frequency_eV": 0.83, "rms_fermi_velocity_1e5_m_per_s": 0.97, "resistivity_times_mean_free_path_1e-16_ohm_m2": 77.5, "lowest_plasma_frequency_eV": 0.58, "highest_plasma_frequency_eV": 0.99, "resistivity_times_mean_free_path_along_best_axis_1e-16_ohm_m2": 60.0, "resistivity_times_mean_free_path_along_worst_axis_1e-16_ohm_m2": 138, "spin_polarisation_of_current_percent": -100}, "structure": {"cell": {"a": 5.209, "b": 8.927, "c": 5.25, "beta": 110.79}, "sites": [["Na", "2a", 0, 0, 0], ["Li", "2d", 0, 0.5, 0.5], ["Li", "4g", 0, 0.3415, 0], ["Rh", "4h", 0, 0.1677, 0.5], ["O", "4i", 0.2468, 0, 0.7198], ["O", "8j", 0.2462, 0.1827, 0.2755]], "relaxed_in": "r²SCAN", "starting_structure": "a calculated one, made by putting other elements into a structure from the Materials Project or the Crystallography Open Database and relaxing it with the learned potential PET-OMat"}, "ground_state": {"method": "r²SCAN", "program": "dft", "energy_above_hull_meV_per_atom": 16, "magnetic_order": "ferromagnetic", "kind_of_order_is_decided_in_this_method": false}, "notes_on_the_results": {"notes": ["The plasma frequency is 0.99 eV at 7° from a, 0.87 along b and 0.58 at 7° from the normal to the ab plane, with a root mean square of 0.83.", "The resistivity times λ is 60.0 × 10⁻¹⁶ Ω m² at 11° from a, 67.5 along b and 138 at 11° from the normal to the ab plane, with a harmonic mean of 77.5.", "The mean plasma frequency is 0.00 eV for the majority spin and 0.83 eV for the minority spin, which add in squares. In these sums the two spins have 0.00 and 0.27 states per eV and atom. With one relaxation time, the current's spin polarisation is 100%, in favour of the minority spin.", "In this method it has few carriers, whose number rests on a slight overlap of the bands, so these figures are only rough.", "The remaining notes are on the crystal's structure and ground state.", "The magnetic order is undecided, since the lowest states are too close to rank with confidence.", "The ground state leaves out spin–orbit coupling, which is strong on Rh, and can change or remove the moments, and with them the order and any gap."]}, "run_times": {"this_property": ["r²SCAN single point with band energies, 6 runs (12 atoms, 1,152 k-points, spin-polarised): from 44 s (bands at 730 k-points) to 76 s (bands at 320 k-points) on 16 vCPUs (Intel Xeon), summing to 5.6 min.", "BoltzTraP2, band interpolation and Boltzmann transport, 3 runs (12 atoms, 6 bands): from 7 s (205 irreducible k-points) to 15 s (1,459 irreducible k-points) on 4 vCPUs (AMD EPYC), summing to 30 s.", "Together these used 91 vCPU-minutes."]}}